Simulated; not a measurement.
{"what": "Modifying a surface, as before an etch: added O, on bare Nb(110)", "coverage": "18 O atoms in the cell, which is 19.6 per nm², or 3/2 for each (1×1) cell of the unreconstructed face", "series": "The coverage changes, through 1, 3, 4, 6, 9, 12, 18 and 24 in the cell.", "method": "Plane-wave PAW DFT in our DFT code, with a smooth cutoff centred on 570 eV, a shifted 3×4 mesh, a dipole correction, and Gaussian smearing of 0.2 eV, extrapolated to zero. Slabs and gases were relaxed in r²SCAN+rVV10. RPBE and rev-vdW-DF2 are single points on the r²SCAN+rVV10 structures and lattice, and of those only rev-vdW-DF2 has dispersion. The cell keeps the untreated lattice, so a modified layer can be strained. Energies have no zero-point, thermal or spin–orbit terms, and none is a barrier. Each slab's energy had a search for lower electronic states, spin-polarised ones included. Each gas is the lowest of a few shapes, in each functional's own lowest spin, which needn't be the measured ground state.", "starting_surface": "Nb₆₀, over 92.1 Å². The slab was cut from the bulk crystal, with 5 atomic layers. The lowest 2 are held at the bulk's places.", "search": "Basin hopping with short anneals, on the learned potentials PET-MAD-XS and PET-MAD-S (1.6), which have no spin, tried 23,540 structures, with the added atoms on the surface, in its bonds and beneath it. From the lowest, 200 more were tried on another learned potential. The lowest structures on like materials and with other added elements were also tried here, first on a learned potential. The surface's own atoms could move, but none was added or lost. A structure didn't count if a molecule had come off, if two like added atoms had bonded, if one lay among the held atoms, or if it stood over 6 Å above the starting top. DFT calculated 19 of them and relaxed 2, with PET-MAD-S choosing the optimiser's steps. DFT ranked them without spin, apart from the few that had a search for lower states, and then tried 18 of the others again with spin. The lowest in this cell needn't be the real surface's form, nor one that it can reach.", "known_errors": "This kind's check against measurements passed for structures, and missed for energies and levels. In r²SCAN+rVV10, 25 bond lengths of adatoms on metals, Si and Ge were off by a mean 1.3% (0.03 Å), and the commonest site was right in all 30 layers, though for I on Ni(100) the lowest structure was a rebuilt one, and not the measured overlayer. It overbound H, O, Cl and I on metals by a mean 12% of the bond to the free atom (0.41 eV in 14 cases, against a mark of 8%), and by 28% in the four with a halogen. On those 14, rev-vdW-DF2 erred by 12% and RPBE by 5%. They take the lowest calculated coverage, which can be below the measured one. In r²SCAN+rVV10, eight changes of a work function, ionisation energy or electron affinity were off by a mean 38% (0.51 eV, against a mark of 25%), and 11 of 12 measured signs were right. The largest error was 87% (2.6 eV), for O on diamond, where the search found a rebuilt layer that the real surface needn't have. Against nine measured enthalpies of reactions among main-group gases, the bare electronic energies were off by a mean 2% (0.16 eV) in r²SCAN+rVV10, 8% in RPBE, 5% in rev-vdW-DF2 and 2% in HSE06. Against four of tungsten's fluorides, which also lack spin–orbit coupling, r²SCAN+rVV10 overbound by a mean 7% (0.9 eV). Removal energies haven't been checked against measurements, and aren't etch rates. They can jump by several eV between coverages, with how well the hole heals. Of about 1,600 whose remaining atoms another calculation also reached, a fifth were over 10% lower with the rest in its lowest known form. RPBE's removal energies can be far below the others'. In one test each on Si, TiN and HfO₂, relaxing the slabs in RPBE at its own volume raised them by 1, 5 and 19% (up to 0.65 eV), which closed under a fifth of that difference. A second search, twice as hard and from another seed, ended over 0.05 eV a cell above or below the first in 3 of 78 plain overlayers, and in 33 of 76 rebuilt layers. Those 33 differed by a median 3% of the mean reaction energy (0.04 eV), and four by over 10%. On the same structures and one k-point, VASP differed from our DFT code by a mean 0.7% in both 173 reaction energies (0.01 eV) and 100 removal energies (0.03 eV). Lower structures can still have been missed. A rebuilt layer's shift of levels depends on the structure that its search ended in, which all the methods share. In 76 such layers a second search moved it by a mean 22% (0.24 eV) in r²SCAN+rVV10, and by up to 2 eV, with a change of sign. It moved 78 plain overlayers' shifts by a mean 4%, and seven of those by 0.05 to 0.5 eV.", "lowest_structure_in_r²SCAN+rVV10": "Back bonds broken in the cell: 6. Added atoms that lie beneath a neighbour: 6. New bonds among the surface's own atoms: 6 Nb–Nb.", "reaction_energies_eV (negative is downhill)": [{"reaction": "1/2 O₂(g) → O(surface)", "mean_from_the_starting_surface": {"r²SCAN+rVV10": -4.84, "RPBE": -3.98, "rev-vdW-DF2": -4.59}, "methods_on_its_sign": "they agree", "mean_from_12_to_18_in_the_cell": {"r²SCAN+rVV10": -4.85, "RPBE": -3.95, "rev-vdW-DF2": -4.65}}, {"reaction": "O(g) → O(surface)", "mean_from_the_starting_surface": {"r²SCAN+rVV10": -7.67, "RPBE": -6.88, "rev-vdW-DF2": -7.67}, "methods_on_its_sign": "they agree"}, {"reaction": "H₂O(g) → O(surface) + H₂(g)", "mean_from_the_starting_surface": {"r²SCAN+rVV10": -2.35, "RPBE": -1.62, "rev-vdW-DF2": -2.17}, "methods_on_its_sign": "they agree"}], "taking_off_an_atom": {"about": "The energy to take one atom of the surface into the gas, alone or with ligands from within 5 Å. PET-MAD-S ranked up to 12 unlike atoms that have enough within that reach, mostly with only their own and the nearest others, and DFT relaxed what the easiest of those left behind. That had no further search, so each value is an upper bound on its reaction's energy in this cell. A lone atom was taken from a modified site. Bonds and moves are net changes, since a like atom can drop into the hole. Only these products were tried.", "from_this_surface": [{"leaves_as": "Nb(g)", "its_unpaired_electrons_in_r²SCAN+rVV10": 5, "energy_eV": {"r²SCAN+rVV10": 8.15, "RPBE": 7.07, "rev-vdW-DF2": 8.56}, "methods_on_the_sign": "they agree", "bonds_cut": {"Nb–Nb": 6, "Nb–O": 5}, "atoms_tried": 2, "largest_move_of_the_rest_Å": 0.39}, {"leaves_as": "NbO₂(g)", "its_unpaired_electrons_in_r²SCAN+rVV10": 1, "energy_eV": {"r²SCAN+rVV10": 10.19, "RPBE": 7.58, "rev-vdW-DF2": 9.52}, "methods_on_the_sign": "they agree", "bonds_cut": {"Nb–O": 7, "Nb–Nb": 6}, "net_bonds_gained_by_the_rest": {"Nb–O": -1}, "its_ligands": "It had 2 of its 2 ligands already.", "atoms_tried": 2, "largest_move_of_the_rest_Å": 0.44}], "from_the_starting_surface": [{"leaves_as": "Nb(g)", "its_unpaired_electrons_in_r²SCAN+rVV10": 5, "energy_eV": {"r²SCAN+rVV10": 8.08, "RPBE": 7.62, "rev-vdW-DF2": 8.63}, "methods_on_the_sign": "they agree", "bonds_cut": {"Nb–Nb": 6}, "atoms_tried": 2, "largest_move_of_the_rest_Å": 0.13}]}, "the_modified_layer": {"about": "All in r²SCAN+rVV10, as means over each group. For the surface's own atoms, two numbers are the values before and after the modification. Bonds are judged by distance. A back bond joins two of the starting surface's atoms, other than H and terminal groups, and counts as broken once it's 25% longer or another atom has gone into it. ICOHP (more negative for a stronger covalent bond, and not a bond energy) and the bond order ICOBI come from our DFT code's own, still provisional projection, and compare only between bonds of the same elements. Bader's charges are left out where their basins are in doubt. Löwdin's depend on the projection, and show only trends.", "added_atoms": [{"atoms": "6 O, bonded to 5 Nb, with at least one of those over 0.6 Å above it", "height_over_those_Å": 0.16, "Bader_charge_e": -1.33, "Löwdin_charge_e": -0.64, "O–Nb": {"length_Å": 2.146, "ICOHP_eV": -3.05, "ICOBI": 0.36}}, {"atoms": "6 O, bonded to 3 Nb", "height_over_those_Å": 1.09, "Bader_charge_e": -1.19, "Löwdin_charge_e": -0.61, "O–Nb": {"length_Å": 2.032, "range_Å": [1.99, 2.08], "ICOHP_eV": -4.6, "ICOBI": 0.61}}, {"atoms": "6 O, bonded to 4 Nb", "height_over_those_Å": 0.69, "Bader_charge_e": -1.26, "Löwdin_charge_e": -0.73, "O–Nb": {"length_Å": 2.176, "range_Å": [2.06, 2.37], "ICOHP_eV": -3.17, "ICOBI": 0.4}}], "lowest_and_highest_added_atom_over_the_starting_top_Å": [-0.97, 1.72], "mean_distance_to_the_nearest_like_added_atom_Å": {"O": 2.66}, "the_surface's_atoms": [{"atoms": "6 Nb, bonded to 1 O of the added atoms", "rise_Å": 0.15, "Bader_charge_e": [0.1, 0.42], "change_of_Löwdin_charge_e": 0.17, "back_bonds_an_atom": {"before": 8.0, "kept": 8.0}, "kept_back_bonds": {"to": "Nb", "length_Å": [2.835, 2.929], "ICOHP_eV": [-1.89, -1.66], "ICOBI": [0.473, 0.43]}}, {"atoms": "6 Nb, bonded to 2 O of the added atoms", "rise_Å": -0.05, "Bader_charge_e": [0.1, 0.37], "change_of_Löwdin_charge_e": 0.22, "back_bonds_an_atom": {"before": 8.0, "kept": 7.0, "broken": 1.0, "new": {"Nb": 1.0}}, "kept_back_bonds": {"to": "Nb", "length_Å": [2.843, 2.859], "ICOHP_eV": [-1.86, -1.73], "ICOBI": [0.454, 0.428]}}, {"atoms": "6 Nb, bonded to 4 O of the added atoms", "rise_Å": 0.16, "Bader_charge_e": [-0.1, 1.14], "change_of_Löwdin_charge_e": 0.68, "back_bonds_an_atom": {"before": 6.0, "kept": 6.0, "new": {"Nb": 2.0}}, "kept_back_bonds": {"to": "Nb", "length_Å": [2.827, 2.935], "ICOHP_eV": [-2.13, -1.33], "ICOBI": [0.602, 0.367]}}, {"atoms": "6 Nb, bonded to 5 O of the added atoms", "rise_Å": 0.87, "Bader_charge_e": [-0.1, 1.76], "change_of_Löwdin_charge_e": 1.07, "back_bonds_an_atom": {"before": 6.0, "kept": 5.0, "broken": 1.0, "new": {"Nb": 1.0}}, "kept_back_bonds": {"to": "Nb", "length_Å": [2.837, 2.969], "ICOHP_eV": [-2.14, -0.88], "ICOBI": [0.602, 0.233]}}], "broken_back_bonds_in_the_cell": 6}, "levels_eV": {"work_function_before_and_after": {"r²SCAN+rVV10": [4.69, 4.48], "RPBE": [4.38, 4.23], "rev-vdW-DF2": [4.72, 4.68]}, "its_change": {"r²SCAN+rVV10": -0.21, "RPBE": -0.16, "rev-vdW-DF2": -0.03}}, "other_structures": {"others_that_r²SCAN+rVV10_relaxed_to_within_0.01_to_0.2_eV_a_cell": 1}, "structure": {"about": "Relaxed in r²SCAN+rVV10, in Cartesian Å, and without its 36 deepest atoms.", "cell": [[10.925, 0.0, 0.0], [-3.973, 8.427, 0.0], [0.0, 0.0, 29.0]], "added": ["O 4.96 6.92 12.94", "O 3.97 1.30 12.94", "O 1.48 2.70 12.94", "O 7.44 5.51 12.94", "O -1.00 4.11 12.94", "O 2.48 8.32 12.94", "O 8.71 1.76 12.42", "O -1.22 7.38 12.42", "O 1.26 5.98 12.42", "O 6.22 3.17 12.42", "O 0.27 0.36 12.42", "O 3.74 4.57 12.42", "O 7.69 2.87 10.25", "O 5.21 4.27 10.25", "O 10.18 1.46 10.25", "O 1.73 0.06 10.25", "O 2.73 5.68 10.25", "O 0.24 7.08 10.25"], "others": ["Nb 3.18 6.62 12.09", "Nb 5.67 5.22 12.09", "Nb -0.29 2.41 12.09", "Nb 8.15 3.81 12.09", "Nb 2.19 1.00 12.09", "Nb 0.70 8.03 12.09", "Nb -0.50 5.38 11.38", "Nb 1.98 3.98 11.38", "Nb 4.46 2.58 11.38", "Nb 6.95 1.17 11.38", "Nb 5.46 8.19 11.38", "Nb -2.99 6.79 11.38", "Nb 0.42 2.88 9.13", "Nb 6.38 5.69 9.13", "Nb 8.87 4.29 9.13", "Nb 2.91 1.48 9.13", "Nb 5.39 0.07 9.13", "Nb 3.90 7.09 9.13", "Nb 8.49 1.37 8.94", "Nb 6.01 2.77 8.94", "Nb -3.92 8.39 8.94", "Nb 1.05 5.58 8.94", "Nb -1.44 6.99 8.94", "Nb 3.53 4.18 8.94"]}, "run_times": ["r²SCAN+rVV10 relaxation of the starting surface in our DFT code, with other functionals' single points (60 atoms): 4,044 s on 16 vCPUs (Intel Xeon).", "r²SCAN+rVV10 relaxations of a gas in our DFT code, with other functionals' single points, 6 runs (1 to 3 atoms): 29 to 966 s each on 8 vCPUs (AMD EPYC, Intel Xeon).", "relaxations with the treatment undone, on the learned potential PET-MAD-S (1.6): 14 s on 32 vCPUs (AMD EPYC).", "r²SCAN+rVV10 relaxations of the surfaces that products leave behind, in our DFT code, with other functionals' single points, 2 runs (59 to 75 atoms): 915 to 3,637 s each on 32 vCPUs (AMD EPYC).", "basin hopping on the learned potentials PET-MAD-XS and PET-MAD-S (1.6), 2 runs (78 atoms): 1,899 to 2,502 s each on 16 vCPUs (AMD EPYC).", "random changes to structures, with no calculation: 6 s on 4 vCPUs (Intel Xeon).", "relaxations with a learned potential, and not DFT, 5 runs (78 atoms): 1 to 15 s each on one shared H100.", "r²SCAN+rVV10 relaxations of a coverage's candidates in our DFT code, with other functionals' single points, 2 runs (78 atoms): 4,620 to 13,466 s each on 32 vCPUs (Intel Xeon)."]}